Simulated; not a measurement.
{"formula": "ScPdGa", "space_group": "Pnma", "property": "phonon spectrum", "method": {"name": "harmonic phonons by finite displacements in r²SCAN", "program": "The DFT code for the forces and phonopy 4.13 for the interpolation, with our own scripts for the force constants and sums", "known_error": "In our tests on crystals that r²SCAN makes metals without moments, the entropy at 298 K was typically 2% from the measured one and at worst 13% too low (13 crystals), the highest optical frequency at Γ, without any longitudinal shift, typically 4% and at worst 14% (14), and the zone's boundary wasn't tested."}, "notes": ["The force constants are from frozen waves at 10 distinct wavevectors, on a superlattice that is at least 15 Å across. The softest waves were calculated again with more k-points.", "The electrons are smeared by 0.15 eV, which weakens any anomaly that comes from the Fermi surface.", "The sums over the modes are given whether or not the crystal survives to each temperature, and leave out anharmonicity, thermal expansion and the electrons' part.", "The k-points can move a metal's low modes far: in our tests a denser mesh raised one by half in one metal, and made a large imaginary one real in another.", "An instability that the Fermi surface causes between the calculated wavevectors could be missed, as could a weak one to a uniform strain.", "The Debye temperature is that of a Debye spectrum with the same mean frequency, and can lie far from the usual one, which rests on the sound waves.", "The dispersion's lines are in the reciprocal axes of the conventional cell, and run from Γ up to the wave that doubles the primitive cell. A point with * is interpolated, which is least sure for the lowest branches, and can make a real mode imaginary.", "Wavevectors q are in the reciprocal axes of the conventional cell."], "caution": "The crystal's structure or ground state is in some doubt; see the notes after the results.", "values": {"has_imaginary_modes": false, "highest_frequency_cm-1": 267, "optical_frequencies_at_gamma_cm-1": [57, 76, 89, 90, 90, 91, 99, 105, 113, 126, 130, 135, 146, 147, 158, 164, 168, 169, 173, 176, 176, 188, 202, 207, 209, 217, 219, 219, 222, 226, 242, 251, 265], "frequencies_at_zone_boundary_cm-1": {"q = (1/2, 1/2, 1/2)": [19, 19, 19, 19, 88, 88, 88, 88, 113, 113, 113, 113, 141, 141, 141, 141, 159, 159, 159, 159, 170, 170, 170, 170, 197, 197, 197, 197, 225, 225, 225, 225, 236, 236, 236, 236], "q = (1/2, 1/2, 0)": [32, 32, 32, 32, 90, 90, 90, 90, 110, 110, 110, 110, 140, 140, 140, 140, 154, 154, 154, 154, 172, 172, 172, 172, 195, 195, 195, 195, 226, 226, 226, 226, 238, 238, 238, 238], "q = (0, 0, 1/2)": [41, 41, 58, 58, 92, 92, 95, 95, 104, 104, 108, 108, 111, 111, 118, 118, 160, 160, 165, 165, 167, 167, 172, 172, 190, 190, 209, 209, 217, 217, 221, 221, 234, 234, 258, 258], "q = (1/2, 0, 1/2)": [43, 43, 54, 54, 72, 72, 74, 74, 97, 97, 119, 119, 120, 120, 124, 124, 165, 165, 169, 169, 172, 172, 181, 181, 194, 194, 204, 204, 224, 224, 228, 228, 228, 228, 229, 229], "q = (1/2, 0, 0)": [46, 46, 53, 53, 54, 54, 63, 63, 89, 89, 110, 110, 128, 128, 141, 141, 161, 161, 168, 168, 175, 175, 178, 178, 197, 197, 214, 214, 219, 219, 221, 221, 233, 233, 233, 233], "q = (0, 1/2, 0)": [65, 65, 85, 85, 88, 88, 95, 95, 98, 98, 111, 111, 133, 133, 136, 136, 144, 144, 158, 158, 163, 163, 185, 185, 186, 186, 206, 206, 207, 207, 233, 233, 234, 234, 266, 266], "q = (0, 1/2, 1/2)": [70, 70, 73, 73, 85, 85, 90, 90, 98, 98, 122, 122, 133, 133, 142, 142, 144, 144, 160, 160, 164, 164, 169, 169, 200, 200, 202, 202, 204, 204, 222, 222, 243, 243, 265, 265]}, "dispersion_cm-1": {"(ζ, 0, 0)": {"ζ = 0": [0, 0, 0, 57, 76, 89, 90, 90, 91, 99, 105, 113, 126, 130, 135, 146, 147, 158, 164, 168, 169, 173, 176, 176, 188, 202, 207, 209, 217, 219, 219, 222, 226, 242, 251, 265], "ζ = 1/4*": [25, 27, 45, 56, 68, 77, 82, 84, 89, 91, 92, 120, 123, 132, 138, 143, 152, 161, 164, 170, 172, 176, 176, 177, 193, 197, 205, 214, 218, 218, 221, 224, 224, 240, 240, 255], "ζ = 1/2": [46, 46, 53, 53, 54, 54, 63, 63, 89, 89, 110, 110, 128, 128, 141, 141, 161, 161, 168, 168, 175, 175, 178, 178, 197, 197, 214, 214, 219, 219, 221, 221, 233, 233, 233, 233]}, "(0, ζ, 0)": {"ζ = 0": [0, 0, 0, 57, 76, 89, 90, 90, 91, 99, 105, 113, 126, 130, 135, 146, 147, 158, 164, 168, 169, 173, 176, 176, 188, 202, 207, 209, 217, 219, 219, 222, 226, 242, 251, 265], "ζ = 1/4*": [42, 53, 65, 81, 89, 93, 99, 101, 102, 104, 106, 108, 113, 114, 132, 135, 142, 159, 159, 163, 168, 173, 178, 182, 184, 196, 207, 210, 210, 222, 225, 229, 232, 232, 258, 266], "ζ = 1/2": [65, 65, 85, 85, 88, 88, 95, 95, 98, 98, 111, 111, 133, 133, 136, 136, 144, 144, 158, 158, 163, 163, 185, 185, 186, 186, 206, 206, 207, 207, 233, 233, 234, 234, 266, 266]}, "(0, 0, ζ)": {"ζ = 0": [0, 0, 0, 57, 76, 89, 90, 90, 91, 99, 105, 113, 126, 130, 135, 146, 147, 158, 164, 168, 169, 173, 176, 176, 188, 202, 207, 209, 217, 219, 219, 222, 226, 242, 251, 265], "ζ = 1/4*": [20, 31, 55, 58, 79, 84, 90, 92, 93, 102, 102, 112, 120, 124, 129, 139, 151, 163, 163, 164, 169, 172, 173, 177, 184, 198, 206, 213, 215, 217, 218, 224, 227, 240, 253, 263], "ζ = 1/2": [41, 41, 58, 58, 92, 92, 95, 95, 104, 104, 108, 108, 111, 111, 118, 118, 160, 160, 165, 165, 167, 167, 172, 172, 190, 190, 209, 209, 217, 217, 221, 221, 234, 234, 258, 258]}}, "density_of_states": {"bin_width_cm-1": 20, "percent_of_modes": [0, 2, 6, 5, 11, 10, 9, 7, 16, 7, 9, 13, 4, 1]}, "mean_frequency_cm-1": 152, "mean_frequency_by_element_cm-1": {"Sc": 179, "Pd": 120, "Ga": 157}, "debye_temperature_of_the_mean_frequency_K": 292, "widest_gap_cm-1": 0, "zero_point_energy_meV_per_atom": 28.3, "vibrational_free_energy_meV_per_atom": {"50 K": 28, "100 K": 23, "200 K": 2, "298 K": -30, "600 K": -172, "1000 K": -419}, "vibrational_entropy_J_per_K_mol_atoms": {"50 K": 4.2, "100 K": 12.8, "200 K": 26.7, "298 K": 35.9, "600 K": 52.9, "1000 K": 65.5}, "isochoric_heat_capacity_J_per_K_mol_atoms": {"50 K": 8.0, "100 K": 16.8, "200 K": 22.3, "298 K": 23.7, "600 K": 24.6, "1000 K": 24.8}, "isochoric_specific_heat_at_298_K_J_per_g_K": 0.322, "mean_on_site_force_constant_N_per_m": {"Sc": 91, "Pd": 107, "Ga": 119}, "rms_displacement_along_one_axis_at_298_K_Å": {"Sc": 0.097, "Pd": 0.098, "Ga": 0.107}, "rms_displacement_along_one_axis_at_0_K_Å": {"Sc": 0.049, "Pd": 0.041, "Ga": 0.045}, "rms_displacement_by_axis_at_298_K_Å": {"Sc": {"a": 0.084, "b": 0.103, "c": 0.101}, "Pd": {"a": 0.124, "b": 0.08, "c": 0.084}, "Ga": {"a": 0.145, "b": 0.082, "c": 0.082}}}, "structure": {"cell": {"a": 6.279, "b": 4.373, "c": 7.534}, "sites": [["Sc", "4c", -0.0088, 0.25, 0.2172], ["Pd", "4c", 0.23, 0.25, 0.5877], ["Ga", "4c", 0.299, 0.25, 0.9189]], "relaxed_in": "r²SCAN", "starting_structure": "a calculated one from the Materials Project"}, "ground_state": {"method": "r²SCAN", "program": "dft", "energy_above_hull_meV_per_atom": 0, "magnetic_order": "none"}, "notes_on_the_results": {"notes": ["The zone's boundary is listed only where a wave doubles the cell. The softest mode there has 46% of its kinetic energy on Ga, 41% on Pd and 13% on Sc, and moves the atoms mostly along a. Ga moves furthest.", "The spectrum has no gap wider than 6 cm⁻¹.", "The remaining notes are on the crystal's structure and ground state.", "Learned potentials relaxed some other structures of this formula and put them higher, and DFT didn't calculate them, so one may still be lower."]}, "run_times": {"this_property": ["r²SCAN single point, 76 runs: from 17 s (12 atoms, 512 k-points) to 5.0 min (48 atoms, 128 k-points) on 16 vCPUs (AMD EPYC), summing to 2.9 h.", "phonopy, phonon spectrum and thermal properties from given force constants (12 atoms): 2 s on 4 vCPUs (AMD EPYC).", "phonopy, phonon density of states from given force constants (12 atoms): 2 s on 4 vCPUs (AMD EPYC).", "phonopy, phonon dispersion from given force constants (12 atoms): 2 s on 4 vCPUs (AMD EPYC).", "Together these used 46 vCPU-hours."]}}